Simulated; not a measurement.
{"formula": "Ag2CdSnSe3S", "space_group": "Cm", "property": "orbital make-up of the electronic states", "method": {"name": "r²SCAN+rVV10, with Löwdin's projections of the states", "program": "our DFT code", "known_error": "In our tests on 61 crystals, our DFT code and VASP agreed within 0.05 eV on a centre and 1 point on a share nine times in ten, but another choice of orbitals often changes a share by 10 to 60% of itself, and typically moves a centre by 0.1 eV, or by 0.3 for an early metal's d and 0.7 for a metal's p."}, "notes": ["Our DFT code projects the states on free atoms' orbitals, made orthogonal by Löwdin's method, and our own script averages over energy, so counts and shares are approximate.", "A shell's centre is the mean energy of the middle 80% of its filled states, over all its element's atoms, and its marks are the means around their 10% and 90% points. Its count includes its share of the bonds, so a formally empty shell has one too.", "In our tests against measurement (in arXiv:1505.05245 and arXiv:2007.11150), r²SCAN put the d states of Zn and Cd 1.6 to 3.2 eV too high.", "Energies are from the valence-band top, and states are counted down to −12 eV, or −17 for Cd 4d, Sn 5s, Sn 5p, Se 4p and S 3p. A shell may have gaps between its marks, so its centre is a mean and needn't be a level. Weight in a distant band can pull a mark far out, and the centre too.", "The shares of the highest filled and the lowest empty state are means over any states that are degenerate with them. Those within 0.3 eV can differ, since a flatter band nearby can outweigh that state.", "These states are calculated without spin–orbit coupling, which would split Se 4p and Sn 5p, and could mix or swap the make-up of the band edges.", "The remaining notes are on the crystal's structure and ground state.", "The ground state's two gaps alone don't show whether spin–orbit coupling has inverted the bands.", "r²SCAN+rVV10 puts Cu's and Ag's filled d levels too high, so such a compound's gap is typically 0.6 to 1.1 eV too narrow, and can close."], "caution": "Some of these results are doubtful; see the notes after them.", "values": {"filled_shells": {"Ag 4d": {"electrons_per_atom": 9.8, "centre_eV": -3.33, "lower_mark_eV": -4.5, "upper_mark_eV": -1.5}, "Cd 4d": {"electrons_per_atom": 10.0, "centre_eV": -8.55, "lower_mark_eV": -8.7, "upper_mark_eV": -8.3}, "Sn 5s": {"electrons_per_atom": 1.3, "centre_eV": -8.58, "lower_mark_eV": -13.9, "upper_mark_eV": -5.6}, "Sn 5p": {"electrons_per_atom": 2.0, "centre_eV": null, "lower_mark_eV": null, "upper_mark_eV": -2.1}, "Se 4p": {"electrons_per_atom": 4.8, "centre_eV": -2.86, "lower_mark_eV": -5.3, "upper_mark_eV": -0.7}, "S 3p": {"electrons_per_atom": 4.9, "centre_eV": -3.31, "lower_mark_eV": -5.7, "upper_mark_eV": -0.9}}, "shares_within_0.3_eV_of_the_valence_band_top_percent": {"Se 4p": 62, "Ag 4d": 24, "S 3p": 10, "Cd 4d": 1, "Sn 5p": 1, "the rest": 2}, "shares_within_0.3_eV_of_the_conduction_band_bottom_percent": {"Se 4p": 24, "Sn 5s": 15, "S 3p": 5, "Ag 4d": 4, "the rest": 51}, "shares_of_the_highest_filled_state_percent": {"Se 4p": 65, "Ag 4d": 23, "S 3p": 9, "Cd 4d": 1, "Sn 5p": 1, "the rest": 2}, "shares_of_the_lowest_empty_state_percent": {"Sn 5s": 17, "Se 4p": 17, "Ag 4d": 2, "S 3p": 2, "the rest": 63}}, "structure": {"cell": {"a": 8.291, "b": 8.4, "c": 7.368, "beta": 123.91}, "sites": [["Ag", "4b", 0, 0.2329, 0], ["Cd", "2a", 0.497, 0, 0.4807], ["Sn", "2a", 1.0028, 0, 0.487], ["Se", "2a", 0.6323, 0, 0.2278], ["Se", "4b", 0.1203, 0.2435, 0.7353], ["S", "2a", 0.1244, 0, 0.2531]], "relaxed_in": "r²SCAN+rVV10", "starting_structure": "a calculated one from the Open Quantum Materials Database"}, "ground_state": {"method": "r²SCAN+rVV10", "program": "our DFT code", "energy_above_hull_meV_per_atom": 18, "magnetic_order": "none"}, "notes_on_the_results": {"notes": ["Part of Sn 5p lies far down, among the s bands, which pull its lower mark down to −13.2 eV, and can pull its centre too, which comes out at −5.72 eV, so neither is given as a value.", "At the conduction-band bottom the band is so light that few k-points lie near it, so the shares within 0.3 eV of it may be off by 10 points.", "The rest of the states lies in shells that aren't named, such as most elements' outer s, or in no orbital, as between the atoms. At the conduction-band bottom it is so large that the named shells are a poor description. Most metals' empty p shells aren't projected on, so their neighbours' counts and shares take in part of that weight."]}, "run_times": {"this_property": ["Our DFT code, r²SCAN+rVV10 single point with density of states (8 atoms, 180 k-points, 1,089-point k-mesh for the density of states): 26 s on 16 vCPUs (AMD EPYC)."]}}